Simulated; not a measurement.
{"formula": "LiDyRhSb", "space_group": "F-43m", "property": "band gap", "method": {"name": "HSE06, without phonons or spin–orbit coupling, but for the values that name the coupling", "program": "our DFT code", "known_error": "In our tests on 13 compounds of Ru, Rh or Os without moments, to which it gave under 2.3 eV, HSE06's gap was always wider than the measured one, by 0.35 eV on average."}, "notes": ["HSE06's band edges were sought on its k-mesh, at points where the ground state's bands lie at or near their edges, and where its own levels pointed to a narrower gap. So a place that symmetry doesn't fix is usually taken from those bands, and is only rough.", "Real 4f levels can lie within the gap, and absorb light below it.", "Coordinates of k are in the reciprocal axes of the conventional cell.", "The remaining notes are on the crystal's structure and ground state.", "Dy is calculated as trivalent, with its 4f electrons held in the core, so their moment and levels are left out. Its PAW file is pslibrary's, regenerated with an added f projector that was set by agreement with VASP.", "The ground state's values with spin–orbit coupling are our DFT code's without it, plus the changes that VASP finds in r²SCAN, since our DFT code can't add it with our PAW files that hold 4f electrons in the core."], "values": {"band_gap_eV": 1.05, "gap_type": "indirect", "valence_top_at": "near k = (0.21, 0.21, 0)", "conduction_bottom_at": "near k = (0.28, 0, 0)", "least_direct_gap_eV": 1.35, "least_direct_gap_at": "near k = (0.19, 0.09, 0)", "band_gap_with_spin_orbit_eV": 1.04, "least_direct_gap_with_spin_orbit_eV": 1.33}, "structure": {"cell": {"a": 6.601}, "sites": [["Li", "4a", 0, 0, 0], ["Dy", "4c", 0.25, 0.25, 0.25], ["Rh", "4b", 0.5, 0.5, 0.5], ["Sb", "4d", 0.75, 0.75, 0.75]], "relaxed_in": "r²SCAN", "starting_structure": "a calculated one from the Alexandria database"}, "ground_state": {"method": "r²SCAN", "program": "our DFT code", "energy_above_hull_meV_per_atom": 25, "band_gap_eV": 0.91, "band_gap_with_spin_orbit_eV": 0.9, "magnetic_order_without_4f_moments": "none"}, "notes_on_the_results": {"notes": ["At their nearest, the two edges' k-points lie 0.21 Å⁻¹ apart.", "The gap with spin–orbit coupling is HSE06's, less the 0.01 eV that the coupling takes from the gap in VASP's r²SCAN on this structure. That is only an estimate. The least direct gap with it is estimated in the same way. The coupling can't be added in our DFT code, since our PAW files with 4f electrons in the core are only scalar-relativistic."]}, "run_times": {"this_property": ["Our DFT code, HSE06 single point with band energies (4 atoms, 6×6×6 k-mesh, bands at 3 k-points): 28 s on 16 vCPUs (Intel Xeon)."]}}